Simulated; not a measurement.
{"formula": "Tl2Mn2InS6", "space_group": "C2/m", "property": "relaxed structure and formation energy", "method": {"name": "r²SCAN", "program": "our DFT code", "known_error": "On magnetic metals in our tests, it missed measured formation enthalpies by 0.08 eV per atom and volumes by 2% on average. Its competing phases and elements may have used any of our builds. Put on one zero, their energies agreed within 0.13 meV per atom in nine of ten, but about one magnetic run in fifty ended in another state."}, "notes": ["A learned potential took the relaxation's first steps, and DFT finished it. No distortion of lower symmetry was looked for, except any that an order of spins or orbitals brings, so the crystal may be unstable against one.", "The values with spin–orbit coupling rest on a further run, with no atom moved and the spins started along c. All the others leave it out. In our tests on six compounds, our DFT code and VASP differed by 0.01 eV per atom on average in the coupling's effect on the formation energy.", "The hull is built from a list of measured and predicted phases of these elements, in the same method. Most of those were relaxed by a learned potential and then loosely by DFT, which in a few left the potential's cell as it was.", "In our tests the cohesive energies of 22 transition metals missed by 0.4 eV per atom on average, and a compound carries its elements' errors in proportion.", "Without spin–orbit coupling, which lowers free atoms of Tl, Pb, Bi and Po, the cohesive energy is too high.", "The states at the Fermi level are averaged over about 0.1 eV.", "A label such as S1 counts that element's sites, in the structure's order.", "Our list of phases has no other structure of this formula, so none was compared.", "Without a U, r²SCAN can turn an insulating sulfide or selenide with moments into a metal, as r²SCAN did GaV₄S₈ in our tests, though most such metals had no gap in HSE06 either.", "r²SCAN can give a metal moments that are too large, or that the real one lacks, and can choose the wrong order."], "values": {"formation_energy_eV_per_atom": -0.706, "energy_above_hull_meV_per_atom": 34, "cohesive_energy_eV_per_atom": 3.5, "band_gap_eV": 0.0, "states_at_fermi_level_per_eV_per_atom": 0.34, "unenhanced_sommerfeld_coefficient_mJ_per_K2_per_mol_of_atoms": 0.8, "density_g_per_cm3": 5.41, "volume_Å3_per_atom": 23.06, "magnetic_order": "ferromagnetic", "kind_of_order_is_decided_in_this_method": true, "net_moment_μB_per_formula_unit": 7.0, "formation_energy_with_spin_orbit_eV_per_atom": -0.68, "band_gap_with_spin_orbit_eV": 0.0, "states_at_fermi_level_with_spin_orbit_per_eV_per_atom": 0.33, "dimensions_of_bonding": 3, "is_polar": false, "nearest_neighbours_Å": {"Mn–S": 2.41, "In–S": 2.62, "Tl–S": 3.13}, "neighbours": {"Tl": "6 S (2 at 3.13, 2 at 3.14 and 2 at 3.23 Å) and 3 Tl (1 at 3.44 and 2 at 3.71 Å)", "Mn": "6 S (2 at 2.41, 2 at 2.42 and 2 at 2.45 Å) [MnS₆ octahedron, angles 83 to 93°]", "In": "6 S at 2.62 Å [InS₆ octahedron, angles 84 to 96°]", "S1": "2 Mn at 2.41 Å, 1 In at 2.62 Å and 2 Tl at 3.23 Å", "S2": "2 Mn at 2.42 and 2.45 Å, 1 In at 2.62 Å and 2 Tl at 3.13 and 3.14 Å"}, "shortest_distances_of_other_pairs_Å": {"Mn–In": 3.61, "Mn–Mn": 3.62}, "lowest_mixture_of_other_formulas": [{"formula": "MnS2", "space_group": "P-3m1", "share_of_atoms": 0.409, "formation_energy_eV_per_atom": -0.782, "structure_is_by_analogy": true}, {"formula": "Tl3InS3", "space_group": "P2_1/m", "share_of_atoms": 0.318, "formation_energy_eV_per_atom": -0.599, "structure_is_by_analogy": true}, {"formula": "TlInS2", "space_group": "P6_3/mmc", "share_of_atoms": 0.182, "formation_energy_eV_per_atom": -0.702, "structure_is_from": "the Materials Project"}, {"formula": "MnS", "space_group": "F-43m", "share_of_atoms": 0.091, "formation_energy_eV_per_atom": -1.12, "structure_is_from": "the Materials Project"}], "energy_above_that_mixture_meV_per_atom": 34}, "structure": {"cell": {"a": 6.277, "b": 10.844, "c": 7.683, "beta": 104.06}, "sites": [["Tl", "4g", 0, 0.1585, 0], ["Mn", "4h", 0, 0.3333, 0.5], ["In", "2c", 0, 0, 0.5], ["S", "4i", 0.307, 0, 0.3212], ["S", "8j", 0.2302, 0.1799, 0.6826]], "relaxed_in": "r²SCAN", "before_relaxation": {"source": "a calculated one from the Alexandria database", "space_group": "C2/m", "cell": {"a": 6.262, "b": 10.878, "c": 7.727, "beta": 103.66}, "sites": [["Tl", "4g", 0, 0.1587, 0], ["Mn", "4h", 0, 0.3331, 0.5], ["In", "2c", 0, 0, 0.5], ["S", "4i", 0.3117, 0, 0.3231], ["S", "8j", 0.2317, 0.1823, 0.6799]]}}, "notes_on_the_results": {"notes": ["Through its 6 S, Tl shares edges with 3 Tl, 4 Mn and 2 In, and corners with 4 Mn and 2 In. Through its 6 S, Mn shares edges with 4 Tl, 3 Mn and 3 In, and corners with 4 Tl. Through its 6 S, In shares edges with 4 Tl and 6 Mn, and corners with 4 Tl.", "The formation energy is relative to hcp Tl, antiferromagnetic δ-Mn (lower in r²SCAN than its usual form), tetragonal In and orthorhombic S₈.", "The MnS in the mixture lies 45 meV per atom below its usual form, which is in space group Fm-3m (COD 9008675)."]}, "run_times": {"relaxation_and_ground_state": ["The learned potential PET-OMat, first guess at the structure, which DFT may not use (11 atoms): 13 s on 4 vCPUs (AMD EPYC).", "Our DFT code, r²SCAN single point (11 atoms, 45 k-points, spin-polarised): 23 s on 4 vCPUs (Intel Xeon).", "Our DFT code, r²SCAN single point, 18 runs (spin-polarised, light settings): from 12 s (11 atoms, 240 k-points) to 50 s (22 atoms, 120 k-points) on 16 vCPUs (Intel Xeon), summing to 6.8 min.", "Our DFT code, r²SCAN relaxation, 8 runs (spin-polarised): from 31 s (11 atoms, 360 k-points, 2 steps) to 66 s (22 atoms, 90 k-points, 7 steps) on 16 vCPUs (Intel Xeon), summing to 6.4 min.", "Our DFT code, r²SCAN single point with band energies, 3 runs (11 atoms, 384 k-points, spin-polarised): from 24 s (bands at 15 k-points) to 36 s (bands at 259 k-points) on 16 vCPUs (Intel Xeon), summing to 92 s.", "Our DFT code, r²SCAN single point with density of states (11 atoms, 100 k-points, 800-point k-mesh for the density of states, spin-polarised): 20 s on 16 vCPUs (Intel Xeon).", "Our DFT code, r²SCAN+SOC single point with density of states (11 atoms, 100 k-points, 800-point k-mesh for the density of states): 66 s on 16 vCPUs (Intel Xeon).", "Together these used 4.3 vCPU-hours."]}}